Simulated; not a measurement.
{"formula": "CsRbPtTe2", "space_group": "Imm2", "property": "orbital make-up of the electronic states", "method": {"name": "r²SCAN+rVV10, with Löwdin's projections of the states", "program": "our DFT code", "known_error": "In our tests on 61 crystals, our DFT code and VASP agreed within 0.05 eV on a centre and 1 point on a share nine times in ten, but another choice of orbitals often changes a share by 10 to 60% of itself, and typically moves a centre by 0.1 eV, or by 0.3 for an early metal's d and 0.7 for a metal's p."}, "notes": ["Our DFT code projects the states on free atoms' orbitals, made orthogonal by Löwdin's method, and our own script averages over energy, so counts and shares are approximate.", "A shell's centre is the mean energy of the middle 80% of its filled states, over all its element's atoms, and its marks are the means around their 10% and 90% points. Its count includes its share of the bonds, so a formally empty shell has one too.", "The shares of the highest filled and the lowest empty state are means over any states that are degenerate with them. Those within 0.3 eV can differ, since a flatter band nearby can outweigh that state.", "The rest of the states lies in shells that aren't named, such as most elements' outer s, or in no orbital, as between the atoms. Most metals' empty p shells aren't projected on, so their neighbours' counts and shares take in part of that weight.", "The empty d shell of Cs isn't projected on, so the other atoms' shares take in part of that weight.", "These states are calculated without spin–orbit coupling, which would split Cs 5p, Pt 5d, Rb 4p and Te 5p.", "The remaining notes are on the crystal's structure and ground state.", "Without spin–orbit coupling, a narrow gap in r²SCAN+rVV10 of a compound of Sb, Te, Hg or Tl can be too wide as well as too narrow."], "values": {"filled_shells": {"Cs 5p": {"electrons_per_atom": 6.0, "centre_eV": -8.98, "lower_mark_eV": -9.4, "upper_mark_eV": -8.7}, "Rb 4p": {"electrons_per_atom": 6.0, "centre_eV": -11.85, "lower_mark_eV": -12.1, "upper_mark_eV": -11.5}, "Pt 5d": {"electrons_per_atom": 9.1, "centre_eV": -2.49, "lower_mark_eV": -4.4, "upper_mark_eV": -0.9}, "Te 5s": {"electrons_per_atom": 1.8, "centre_eV": -10.9, "lower_mark_eV": -11.9, "upper_mark_eV": -8.1}, "Te 5p": {"electrons_per_atom": 4.7, "centre_eV": -2.27, "lower_mark_eV": -4.6, "upper_mark_eV": -0.5}}, "shares_within_0.3_eV_of_the_valence_band_top_percent": {"Te 5p": 57, "Pt 5d": 37, "the rest": 6}, "shares_within_0.3_eV_of_the_conduction_band_bottom_percent": {"Te 5p": 45, "Pt 5d": 30, "Te 5s": 8, "the rest": 16}, "shares_of_the_highest_filled_state_percent": {"Te 5p": 63, "Pt 5d": 34, "the rest": 4}, "shares_of_the_lowest_empty_state_percent": {"Te 5p": 41, "Pt 5d": 31, "Te 5s": 9, "the rest": 18}}, "structure": {"cell": {"a": 4.017, "b": 8.224, "c": 10.917}, "sites": [["Cs", "2a", 0, 0, 0], ["Rb", "2a", 0, 0, 0.4021], ["Pt", "2b", 0, 0.5, 0.1982], ["Te", "4d", 0, 0.2112, 0.698]], "relaxed_in": "r²SCAN+rVV10", "starting_structure": "a calculated one from the Open Quantum Materials Database"}, "ground_state": {"method": "r²SCAN+rVV10", "program": "our DFT code", "energy_above_hull_meV_per_atom": 7, "magnetic_order": "none"}, "notes_on_the_results": {"notes": ["Energies are from the valence-band top, and states are counted down to −12 eV, or −17 for Cs 5p, Rb 4p, Te 5s and Te 5p. A shell may have gaps between its marks, so its centre is a mean and needn't be a level. Weight in a distant band can pull a mark far out, and the centre too.", "The highest energy at which Cs 5p holds most of the states is −8.56 eV, and the next band begins 3.15 eV above that. The highest energy at which Rb 4p holds most of the states is −11.56 eV, with no empty range between that and the next filled states."]}, "run_times": {"this_property": ["Our DFT code, r²SCAN+rVV10 single point with density of states (5 atoms, 7×7×7 k-mesh, 15×15×15 k-mesh for the density of states): 28 s on 16 vCPUs (AMD EPYC)."]}}